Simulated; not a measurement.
{"material": "amorphous SiO₂/largely crystalline HfO₂ with an oxide layer of 75% Ti and 25% Tc", "family": "dipole layers between amorphous silica and largely crystalline hafnia", "design": {"dopant": "Tc", "codopant": "Ti", "share": 75}, "added_cations_1e14_per_cm2": {"Tc": 1.81, "Ti": 5.44}, "method": "Learned potentials made this structure. NEP89 quenched the two films, and PET-MAD relaxed them, and then, with every mass set to 25 u, melted the middle of the stack at 5000 K, held it at 3200 K for 4.5 ps, cooled it to 1400 K in 9 ps and then to 100 K, and relaxed it. r²SCAN at 500 eV (PAW, Γ point, dipole correction) then relaxed it for up to 12 steps, towards 0.12 eV/Å. Atoms tagged 0 stayed where the potentials put them, and those tagged 2 moved as one body. The undoped stacks' and crystalline oxides' values were calculated beforehand in the DFT code, with the same PAW files. A threshold shift is the vacuum step of a blank, which is the same stack with a layer of HfO₂, less this stack's. In trials with Tc alone, no chain of bonds joined the silica to the hafnia in 8 of 11 cells. The shift of such a cell is that of two separate faces with the oxide between them, and not of a bonded gate stack.", "check_against_measurements": "This method missed its check: for six elements, differences between mean shifts were 0.32 V off, where 0.25 was allowed and predicting no change gives 0.44. That supports a large change's direction, and not its size. The other quantities are unchecked. No measured shift was compared for Tc. Measured with Ti alone, in other stacks: about +0.25 V for 1 nm of its oxide (Maeng et al., Applied Physics Letters 96, 082905, 2010).", "limits": "There is no silicon channel, gate metal or fixed charge, and the layer was put at the interface by hand. The potentials have no explicit long-range electrostatics. PET-MAD's energies favour large dipoles more than r²SCAN's do, so it probably exaggerates differences between layers. The slab's free faces can set its gap. The melt's height is fixed by an assumed volume for each oxide, which the added thickness mostly repeats.", "note": "This is one small glass. Its step scatters from glass to glass by 0.6 to 1.2 V, depending on the layer, so only the mean of many is a prediction. A state's shares are as the DFT code divides it among the atoms, and another division would give other shares.", "zero_of_the_shifts": "The blank only adds HfO₂ to HfO₂, which should shift nothing, yet its vacuum step lies 0.26 ± 0.05 V from that of the stack with no layer, for an unknown cause. So the zero of these shifts is unsure by about that much, and those from the blank were mostly more negative than the measured ones.", "threshold_shift_of_all_cells_V": {"mean": -0.349, "standard_error": 0.079, "cells": 114, "mean_from_the_stack_with_no_layer": -0.101}, "left_out_of_the_mean_because": "the gap was under 0.2 eV", "r2SCAN": {"vacuum_step_hafnia_less_silica_eV": -3.586, "slab_gap_eV": 0.03, "highest_filled_state_shares": {"O": 0.9, "Si": 0.04, "Hf": 0.0, "Ti": 0.01, "Tc": 0.05}, "lowest_empty_state_shares": {"O": 0.5, "Si": 0.01, "Hf": 0.01, "Ti": 0.06, "Tc": 0.42}, "threshold_shift_V": 1.969, "largest_force_left_eV_per_angstrom": 0.3, "dopants": {"Tc": {"effective_coordination_number": 3.85, "oxygen_bond_angstrom": 1.721, "share_of_its_oxygens_on_Si": 0.0, "share_of_its_oxygens_on_Hf": 0.25}, "Ti": {"effective_coordination_number": 4.61, "oxygen_bond_angstrom": 1.888, "share_of_its_oxygens_on_Si": 0.4, "share_of_its_oxygens_on_Hf": 0.44}}, "Si_O_Si_bridges": 42, "oxygens_on_one_Si": 12, "O_O_bonds": 0}, "structure_from_the_learned_potentials": {"cell_angstrom": [10.5, 10.5, 30.0], "elements": "O O O O Si O Si O O O O O Si O O Si Si Si O Si Si O O O Si O Si O O Si O O O Si O O O O O Si Si O O Si O O O O O Si Si O O O O O O Si Si O Si O O O Si Si O O Si O O Si O O Hf Hf O O O O O O O O O Hf Hf O Hf O Hf Hf Hf Hf O O Hf O Hf O O O O O O O O Hf Hf O Hf Hf Hf O O O Hf O O O O O O Hf O Hf O O O O O O Hf Hf O O O Hf O O O O Hf Hf O O O Ti O O O O Tc Tc O Ti O O O Ti O O O O Ti O O Ti Ti O O", "tags": "101100001101111010111001000011101101111100010001011101000000111001010010112112121122211212111222212212111212222211222221211211111212212111122212111111111111111111111111111", "positions_angstrom": [[2.76, 6.884, 12.186], [8.443, 6.073, 7.94], [8.322, 8.022, 12.509], [4.631, 7.6, 10.453], [9.724, 2.888, 8.421], [2.887, 0.908, 8.126], [4.263, 3.494, 7.093], [10.034, 6.24, 5.93], [0.747, 9.114, 10.258], [9.142, 0.448, 13.834], [4.219, 4.968, 6.427], [7.592, 6.812, 10.219], [3.741, 1.704, 9.27], [5.822, 5.657, 8.855], [1.428, 4.616, 11.235], [7.697, 0.242, 5.951], [3.078, 4.368, 15.028], [8.454, 5.959, 6.307], [7.202, 1.904, 11.254], [2.765, 5.291, 11.896], [7.79, 5.404, 16.284], [3.634, 6.554, 8.288], [2.22, 6.694, 6.124], [4.59, 0.102, 15.457], [1.938, 1.7, 7.039], [7.77, 4.581, 5.716], [6.352, 8.117, 6.21], [4.83, 7.526, 6.066], [7.556, 4.132, 9.802], [6.208, 0.752, 10.651], [9.454, 3.575, 11.522], [3.028, 2.708, 6.337], [8.901, 8.762, 8.986], [7.406, 5.633, 9.146], [8.655, 2.882, 7.234], [9.109, 1.954, 9.575], [5.254, 7.689, 12.988], [7.465, 5.771, 12.557], [3.092, 1.389, 10.75], [8.276, 2.902, 10.607], [7.491, 9.409, 8.594], [9.236, 10.458, 5.507], [0.541, 7.594, 8.025], [3.628, 0.459, 11.993], [6.641, 9.567, 5.478], [3.904, 3.24, 8.686], [10.012, 4.357, 9.056], [6.904, 9.94, 10.028], [6.643, 8.289, 7.793], [4.495, 6.214, 9.607], [8.434, 6.7, 11.572], [3.319, 9.376, 11.988], [7.672, 0.173, 7.585], [3.005, 1.062, 13.391], [0.144, 10.117, 7.792], [0.609, 8.67, 5.624], [5.844, 3.1, 6.922], [0.024, 8.908, 8.873], [0.727, 7.261, 6.424], [7.322, 1.73, 5.399], [10.391, 4.655, 10.697], [7.819, 0.48, 18.906], [3.914, 5.137, 10.731], [1.306, 0.767, 5.867], [0.179, 10.134, 6.162], [4.008, 7.914, 11.927], [0.671, 2.4, 7.84], [3.045, 4.657, 13.424], [3.73, 6.478, 6.691], [7.495, 7.1, 5.664], [5.286, 1.252, 9.417], [7.357, 3.101, 6.305], [9.905, 7.324, 18.99], [7.233, 9.107, 17.285], [7.367, 7.15, 24.173], [1.215, 3.715, 20.385], [8.11, 3.529, 19.091], [8.515, 1.9, 24.601], [0.315, 4.457, 18.567], [8.841, 3.651, 22.788], [7.517, 5.536, 20.501], [10.199, 2.186, 18.027], [3.265, 5.396, 24.599], [0.867, 3.647, 22.595], [0.828, 8.899, 24.554], [1.076, 0.007, 20.492], [9.088, 5.423, 19.11], [8.516, 8.898, 24.601], [6.431, 3.696, 20.415], [6.116, 3.652, 22.588], [5.838, 10.499, 17.037], [3.684, 8.75, 19.413], [0.945, 7.2, 20.484], [7.367, 3.65, 24.175], [3.271, 8.903, 24.598], [6.075, 8.901, 24.542], [4.707, 8.902, 23.068], [2.361, 1.557, 17.095], [9.959, 8.9, 23.079], [3.27, 1.9, 24.597], [2.458, 7.112, 19.013], [3.586, 3.65, 22.78], [7.794, 6.114, 17.74], [5.098, 10.387, 18.937], [5.102, 1.949, 17.495], [3.591, 7.151, 22.788], [3.895, 8.796, 17.222], [4.706, 1.902, 23.068], [7.37, 0.149, 24.174], [0.826, 1.902, 24.556], [9.958, 1.901, 23.08], [2.12, 3.649, 24.178], [6.415, 0.199, 20.492], [2.249, 8.811, 20.866], [8.839, 7.153, 22.783], [6.07, 5.401, 24.545], [2.12, 7.15, 24.179], [6.117, 7.149, 22.586], [0.869, 7.153, 22.594], [4.984, 5.322, 20.965], [3.59, 0.153, 22.781], [3.887, 2.92, 15.269], [2.558, 10.426, 19.026], [2.125, 0.15, 24.18], [5.26, 0.498, 11.948], [6.347, 7.169, 20.547], [10.218, 5.392, 20.908], [5.039, 8.929, 20.994], [4.976, 1.94, 20.625], [0.822, 5.404, 24.546], [10.151, 1.914, 20.823], [8.513, 5.403, 24.598], [4.704, 5.4, 23.07], [3.554, 1.704, 19.018], [6.074, 1.903, 24.542], [7.472, 1.932, 20.864], [2.254, 5.386, 20.804], [3.701, 5.48, 19.368], [2.133, 1.861, 20.551], [8.843, 0.15, 22.788], [0.869, 0.149, 22.599], [6.118, 0.149, 22.588], [8.801, 9.06, 18.557], [9.954, 5.403, 23.074], [9.272, 4.651, 16.224], [7.406, 6.465, 15.166], [10.426, 10.332, 18.753], [3.216, 1.154, 15.18], [1.34, 7.606, 16.67], [7.501, 8.781, 20.142], [7.359, 9.097, 14.614], [10.24, 8.927, 20.986], [8.391, 10.328, 15.172], [2.582, 8.528, 16.036], [0.181, 1.99, 15.709], [5.158, 3.745, 16.843], [9.882, 6.124, 11.167], [7.332, 1.031, 15.911], [3.183, 7.747, 14.7], [0.625, 0.864, 17.025], [5.354, 4.268, 18.656], [5.018, 7.132, 19.093], [6.748, 4.13, 16.204], [1.588, 4.328, 15.688], [8.896, 1.902, 19.449], [9.647, 9.882, 16.388], [1.833, 10.109, 15.631], [0.196, 3.664, 16.679], [6.955, 7.22, 13.531], [4.036, 5.138, 16.151], [2.842, 3.656, 18.963]]}, "structure_after_r2SCAN": {"cell_angstrom": [10.5, 10.5, 30.0], "elements": "O O O O Si O Si O O O O O Si O O Si Si Si O Si Si O O O Si O Si O O Si O O O Si O O O O O Si Si O O Si O O O O O Si Si O O O O O O Si Si O Si O O O Si Si O O Si O O Si O O Hf Hf O O O O O O O O O Hf Hf O Hf O Hf Hf Hf Hf O O Hf O Hf O O O O O O O O Hf Hf O Hf Hf Hf O O O Hf O O O O O O Hf O Hf O O O O O O Hf Hf O O O Hf O O O O Hf Hf O O O Ti O O O O Tc Tc O Ti O O O Ti O O O O Ti O O Ti Ti O O", "tags": "101100001101111010111001000011101101111100010001011101000000111001010010112112121122211212111222212212111212222211222221211211111212212111122212111111111111111111111111111", "positions_angstrom": [[2.65, 6.975, 11.869], [8.443, 6.073, 7.94], [8.282, 8.188, 12.348], [4.708, 7.613, 10.385], [9.724, 2.888, 8.421], [2.887, 0.908, 8.126], [4.263, 3.494, 7.093], [10.034, 6.24, 5.93], [0.733, 9.099, 10.266], [8.952, 0.892, 13.131], [4.219, 4.968, 6.427], [7.55, 6.805, 10.191], [3.752, 1.715, 9.223], [5.824, 5.625, 8.803], [1.39, 4.64, 11.114], [7.697, 0.242, 5.951], [2.718, 4.488, 14.872], [8.454, 5.959, 6.307], [7.15, 1.927, 11.224], [2.695, 5.372, 11.733], [7.329, 5.793, 16.121], [3.634, 6.554, 8.288], [2.22, 6.694, 6.124], [4.387, 0.124, 15.289], [1.938, 1.7, 7.039], [7.77, 4.581, 5.716], [6.352, 8.117, 6.21], [4.83, 7.526, 6.066], [7.548, 4.14, 9.797], [6.188, 0.754, 10.616], [9.411, 3.601, 11.524], [3.028, 2.708, 6.337], [8.901, 8.767, 9.011], [7.399, 5.626, 9.118], [8.655, 2.882, 7.234], [9.107, 1.962, 9.583], [5.058, 7.81, 12.947], [7.374, 5.984, 12.596], [3.07, 1.484, 10.682], [8.255, 2.904, 10.596], [7.491, 9.409, 8.594], [9.236, 10.458, 5.507], [0.541, 7.594, 8.025], [3.578, 0.499, 11.861], [6.641, 9.567, 5.478], [3.904, 3.24, 8.686], [10.012, 4.357, 9.056], [6.891, 9.933, 10.033], [6.643, 8.289, 7.793], [4.528, 6.215, 9.566], [8.39, 6.781, 11.542], [3.235, 9.438, 11.785], [7.672, 0.173, 7.585], [2.879, 1.116, 13.21], [0.144, 10.117, 7.792], [0.609, 8.67, 5.624], [5.844, 3.1, 6.922], [0.024, 8.908, 8.873], [0.727, 7.261, 6.424], [7.322, 1.73, 5.399], [10.33, 4.682, 10.674], [7.327, 0.525, 18.36], [3.936, 5.144, 10.694], [1.306, 0.767, 5.867], [0.179, 10.134, 6.162], [3.93, 7.983, 11.762], [0.671, 2.4, 7.84], [2.868, 4.862, 13.316], [3.73, 6.478, 6.691], [7.495, 7.1, 5.664], [5.28, 1.223, 9.369], [7.357, 3.101, 6.305], [9.535, 7.281, 18.499], [7.026, 9.134, 16.811], [6.937, 7.142, 23.621], [0.88, 3.697, 19.888], [7.737, 3.521, 18.606], [8.085, 1.892, 24.049], [0.041, 4.527, 18.14], [8.411, 3.644, 22.236], [7.15, 5.479, 20.113], [9.903, 2.293, 17.663], [2.835, 5.388, 24.046], [0.437, 3.639, 22.043], [0.398, 8.892, 24.002], [0.657, 0.005, 19.94], [8.701, 5.405, 18.633], [8.086, 8.89, 24.049], [6.065, 3.709, 19.938], [5.686, 3.644, 22.036], [5.868, 10.713, 16.605], [3.25, 8.746, 18.824], [0.571, 7.167, 19.939], [6.937, 3.642, 23.622], [2.841, 8.896, 24.045], [5.644, 8.894, 23.99], [4.277, 8.894, 22.516], [1.977, 1.665, 16.622], [9.528, 8.893, 22.527], [2.84, 1.893, 24.045], [2.009, 7.101, 18.467], [3.156, 3.642, 22.228], [7.156, 6.37, 17.653], [4.693, 10.354, 18.324], [4.852, 2.072, 17.138], [3.161, 7.143, 22.236], [3.203, 8.561, 16.662], [4.276, 1.894, 22.516], [6.94, 0.141, 23.622], [0.396, 1.894, 24.004], [9.528, 1.893, 22.528], [1.69, 3.641, 23.626], [5.939, 0.177, 19.954], [1.825, 8.812, 20.306], [8.409, 7.145, 22.231], [5.64, 5.393, 23.993], [1.69, 7.142, 23.627], [5.687, 7.141, 22.034], [0.439, 7.145, 22.042], [4.565, 5.359, 20.414], [3.16, 0.145, 22.229], [3.59, 3.073, 15.032], [2.107, 10.416, 18.446], [1.695, 0.142, 23.628], [5.208, 0.522, 11.904], [5.936, 7.1, 19.943], [9.822, 5.364, 20.391], [4.601, 8.923, 20.43], [4.563, 1.879, 20.128], [0.392, 5.397, 23.994], [9.747, 1.873, 20.332], [8.082, 5.395, 24.046], [4.274, 5.392, 22.518], [3.168, 1.662, 18.486], [5.644, 1.895, 23.989], [7.079, 1.902, 20.364], [1.877, 5.394, 20.25], [3.29, 5.487, 18.732], [1.748, 1.815, 20.036], [8.413, 0.142, 22.236], [0.439, 0.141, 22.047], [5.688, 0.142, 22.036], [8.418, 9.0, 18.188], [9.524, 5.396, 22.522], [8.797, 4.996, 16.337], [7.296, 6.974, 15.083], [9.939, 10.402, 18.221], [3.036, 1.205, 14.968], [0.512, 7.822, 16.175], [7.068, 8.792, 19.686], [7.089, 9.609, 14.087], [9.794, 8.941, 20.409], [8.234, 10.824, 14.514], [1.894, 8.524, 15.525], [-0.368, 2.21, 15.33], [4.872, 3.832, 16.461], [9.825, 6.135, 11.204], [7.198, 1.411, 15.522], [2.384, 7.633, 14.212], [0.184, 0.973, 16.522], [5.065, 4.346, 18.232], [4.576, 7.148, 18.526], [6.328, 4.556, 15.741], [1.174, 4.435, 15.386], [8.478, 1.879, 18.974], [9.45, 10.151, 15.658], [1.519, 10.248, 15.177], [-0.245, 3.817, 16.356], [6.845, 7.549, 13.376], [3.531, 5.209, 16.15], [2.523, 3.609, 18.51]]}, "run_times": ["melt and quench of 2 cells with the learned potential PET-MAD, 64 runs (171 atoms): 2,274 to 5,690 s each on 4 vCPUs (AMD EPYC, Intel Xeon).", "r²SCAN relaxation, 128 runs (171 atoms): 137 to 883 s each on 16 vCPUs (AMD EPYC, Intel Xeon).", "HSE06 single point, 3 runs (171 atoms): 1,009 to 1,162 s each on 16 vCPUs (AMD EPYC)."]}